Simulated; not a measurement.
{"capacitor": "A film of polar (Pca2₁) Hf₀.₅Zr₀.₅O₂ (111), 6 cation planes thick, at the polar bulk's lattice, between Pt(111) electrodes, with 1/2 N added for each outermost cation at the top face", "model": "It's a periodic stack at 0 K, which starts as one domain with abrupt, coherent interfaces, though the search may move their outermost anions. One slab of the electrode joins the film's top to the next image's bottom, which shorts the capacitor. The cell's area is 45.3 Å², each plane has 4 of the film's cations, and the electrodes are strained onto it. The alloy is one ordered arrangement, with the same composition in every layer, so its gap can differ from a random alloy's. Unless a change is named, the film starts stoichiometric, with each face ending in a whole plane of O, one for each outermost cation. Its polar axis is at about 55° to its normal. Polarisation is counted from the cubic fluorite's, with every O kept between its two planes of cations.", "method": "Plane-wave PAW DFT in VASP 6.6.1 at 520 eV, with 4 irreducible k-points, Gaussian smearing of 0.15 eV and no spin. For each face the learned potential PET-MAD proposed structures, from a basin-hopping search of the registry and the outermost atoms' places, at one orientation of the electrode. Where it found several low ones, they were ranked by three DFT steps each, in a film of 4 cation planes whose middle was held as in the bulk. The whole stack's atoms and its third cell vector were then relaxed in r²SCAN+rVV10, with PET-MAD proposing the steps. Every other method is a single point on that structure. A barrier is the distance from the Fermi level to the film's band edge, extrapolated to its outermost cations along the straight line of the electrostatic potential at its middle's atoms, whose slope is the field. In a polar (001) fluorite that line is fitted with a tail from each face, which falls to 31% a plane, so its field is the one that the middle would have without the faces' distortions. r²SCAN+rVV10's edges are those of a crystal that repeats the film's middle, on a Γ-centred mesh and without spin–orbit coupling. Each other method's edges are those, moved by its difference from r²SCAN+rVV10 in the bulk. r²SCAN+rVV10, PBEsol, LDA and RPBE, whose gaps are too small, are each self-consistent in the whole stack, as is TASK, whose gap is wider. The values with HSE06's edges keep r²SCAN+rVV10's potential and Fermi level in the stack. The polarisation is the Berry phase of the crystal that repeats the middle, and the displacement field adds the electrons' response to the film's field, by PBEsol's optical permittivity. A layer's offset is null where it lacks a fifth or more of the bulk's anions. A contact is a pair within 1.2 times the sum of its covalent radii, and isn't a bond where anions lie between two metals.", "known_errors": "These ideal interfaces miss our marks against measured ones, which are rough, oxidised and full of defects. Our 52 barriers with HSE06's edges are a mean of 0.6 eV (28%) off, counting three that we couldn't calculate as wholly wrong, and their changes between electrodes 0.47 eV (94%), with 71% of signs right. In GaN the Fermi level always came out too near the valence band, by up to 1.2 eV. In our own tests, HSE06 in the whole stack differed from its edges alone by a mean of 0.15 eV, and by up to 0.7 (25%). An electrode twice as thick moved two stacks' barriers by up to 0.07 eV (3%), and Quantum ESPRESSO matched VASP's PBEsol barriers to a mean of 0.01 eV (under 1%). The barriers' changes on switching also miss our mark. Eight are a mean of 0.7 eV (130%) from measured ones, which is worse than guessing no change. SrRuO₃'s screening length on BaTiO₃ is 2.1 and 3.4 times two measured ones. An electrode twice as thick moved two stacks' changes by 0.05 eV (14 and 10%). The four built-in voltages that we checked against measurements were a mean of 1.3 V (about 190%) off, and two had the wrong sign. These energies have no measured values to be checked against. Faces of nearly the same energy can have very different barriers, and the search can miss a lower one. Between HfO₂, Hf₀.₅Zr₀.₅O₂ and ZrO₂ on one electrode, beyond the usual shift between those films, 30% of the barriers differed by over 0.25 eV (14% of their mean), and the worst by 2.5 eV, which can reverse the change on switching. So such a difference may come from the face that was found, and not from the film or electrode.", "numerical_checks": {"polarised_upwards": "The relaxation took 7 DFT points, and left a largest force of 0.018 eV/Å. A single point with spin ended with no moment over 0.05 µB. A finer k-mesh moves PBEsol's barriers by up to 0.008 eV (0.2% of its gap), and the voltage across the film from -0.264 to -0.261 V (by 1%).", "polarised_downwards": "The relaxation took 7 DFT points, and left a largest force of 0.026 eV/Å. A single point with spin ended with no moment over 0.05 µB. A finer k-mesh moves PBEsol's barriers by up to 0.013 eV (0.3% of its gap), and the voltage across the film from 0.403 to 0.404 V (by 0%)."}, "doubts": ["Some of these results are doubtful; see the notes after them."], "the_film's_bulk": {"lattice": "stress-free", "atoms_in_its_cell": 12, "that_cell's_r²SCAN+rVV10_edges_A": [5.245, 5.035, 5.057], "angles_deg": [90.0, 90.0, 90.0], "gaps_eV": {"r²SCAN+rVV10": 4.59, "PBEsol": 4.03, "LDA": 3.97, "RPBE": 4.14, "TASK": 5.33, "HSE06": 5.75}, "the_polar_phase's_r²SCAN+rVV10_polarisation_across_the_film_uC_per_cm2": 31.9, "its_PBEsol_optical_permittivity": 5.31}, "the_electrodes": {"crystal": "fcc Pt", "face": "Pt(111)", "r²SCAN+rVV10_bulk_a_b_c_A": [3.935, 3.935, 3.935], "principal_strains_to_fit_the_film_percent": [-0.5, -3.1], "atomic_planes": 5, "atoms_in_its_first_plane": {"Pt": 7}}, "on_switching": {"about": "Each polarity has its own lowest interfaces, so these include any change in their bonding or registry, which a real electrode may not follow. The effective screening length is ε₀ times the barrier's change over the displacement field's, and is negative where that bonding outweighs the imperfect screening.", "the_bottom_electrode": {"electron_barrier_with_the_polarisation_pointing_away_less_towards_it_eV": {"r²SCAN+rVV10": -0.02, "PBEsol": -0.02, "LDA": -0.02, "RPBE": -0.02, "TASK": -0.01, "the_methods_agree_in_sign": "too close to tell", "PBEsol_on_a_finer_k-mesh": -0.03}, "r²SCAN+rVV10_effective_screening_length_A": -0.003}, "the_top_electrode": {"electron_barrier_with_the_polarisation_pointing_away_less_towards_it_eV": {"r²SCAN+rVV10": 0.75, "PBEsol": 0.69, "LDA": 0.69, "RPBE": 0.7, "TASK": 0.86, "the_methods_agree_in_sign": "yes", "PBEsol_on_a_finer_k-mesh": 0.69}, "r²SCAN+rVV10_effective_screening_length_A": 0.125}, "built-in_voltage_as_the_top's_electron_barrier_less_the_bottom's_interpolated_to_no_displacement_field_V": {"r²SCAN+rVV10": 0.09, "PBEsol": 0.09, "LDA": 0.09, "RPBE": 0.09, "TASK": 0.11, "the_methods_agree_in_sign": "yes"}, "mean_of_the_two_electron_barriers_upwards_less_downwards_eV": {"r²SCAN+rVV10": -0.38, "PBEsol": -0.35, "LDA": -0.35, "RPBE": -0.36, "TASK": -0.43, "the_methods_agree_in_sign": "yes"}, "energy_polarised_upwards_less_downwards_J_per_m2": {"LDA": 0.0, "the_methods_agree_in_sign": "too close to tell"}}, "what_the_change_does": {"about": "These are against the same capacitor with no change. The changed face was searched afresh, so they include any change in its reconstruction or registry, which can outweigh a small change's own effect. The N comes from N₂ at 0 K, with no zero-point energy or correction of the molecule's binding.", "without_the_change": "It stays polar, with 100% of the bulk's polarisation across its middle.", "polarised_upwards": {"outcome": "It stays polar, with 91% of the bulk's polarisation across its middle.", "shift_of_the_top's_electron_barrier_eV": {"r²SCAN+rVV10": -0.31, "PBEsol": -0.28, "LDA": -0.27, "RPBE": -0.28, "TASK": -0.34, "the_methods_agree_in_sign": "yes"}, "energy_of_the_change_eV_for_each_atom_added": {"r²SCAN+rVV10": 0.89, "PBEsol": 0.82, "LDA": 0.62, "RPBE": 1.04, "the_methods_agree_in_sign": "yes", "PBEsol_on_a_finer_k-mesh": 0.84}}, "polarised_downwards": {"outcome": "It stays polar, with 82% of the bulk's polarisation across its middle.", "shift_of_the_top's_electron_barrier_eV": {"r²SCAN+rVV10": 0.45, "PBEsol": 0.42, "LDA": 0.42, "RPBE": 0.43, "TASK": 0.51, "the_methods_agree_in_sign": "yes"}, "energy_of_the_change_eV_for_each_atom_added": {"r²SCAN+rVV10": 1.05, "PBEsol": 0.85, "LDA": 0.61, "RPBE": 1.25, "the_methods_agree_in_sign": "yes", "PBEsol_on_a_finer_k-mesh": 0.81}}}, "polarised_upwards": {"outcome": "It stays polar, with 91% of the bulk's polarisation across its middle.", "between_the_outermost_cation_planes_A": 14.75, "barriers_at_the_bottom_and_top_eV": {"HSE06's edges on r²SCAN+rVV10's line-up": {"for_electrons": [2.82, 2.52], "for_holes": [2.96, 3.26]}, "r²SCAN+rVV10": {"for_electrons": [2.39, 2.1], "for_holes": [2.22, 2.52]}, "PBEsol": {"for_electrons": [2.09, 1.83], "for_holes": [1.96, 2.22]}, "LDA": {"for_electrons": [2.04, 1.78], "for_holes": [1.96, 2.22]}, "RPBE": {"for_electrons": [2.15, 1.88], "for_holes": [2.01, 2.28]}, "TASK": {"for_electrons": [2.86, 2.52], "for_holes": [2.49, 2.83]}, "PBEsol_on_a_finer_k-mesh": {"for_electrons": [2.1, 1.84], "for_holes": [1.95, 2.21]}}, "upward_field_in_the_film_MV_per_cm": {"r²SCAN+rVV10": -2.0, "PBEsol": -1.8, "LDA": -1.8, "RPBE": -1.8, "TASK": -2.3}, "r²SCAN+rVV10_in_the_middle": {"upward_polarisation_of_its_structure_at_no_field_uC_per_cm2": 29.1, "upward_displacement_field_uC_per_cm2": 28.1, "strain_across_the_film_percent": 0.1}, "r²SCAN+rVV10_cation_planes_from_the_bottom": {"height_A": [0.0, 2.94, 5.9, 8.85, 11.8, 14.75], "cations'_offset_above_their_layer's_anions_A": [0.12, 0.16, 0.16, 0.16, 0.16, 0.16], "that_offset_in_the_bulk_A": [0.17, 0.17, 0.17, 0.17, 0.17, 0.17], "states_at_the_Fermi_level_per_eV_and_cation": [0.03, 0.0021, 0.00011, 8.3e-05, 0.0015, 0.024], "cations'_mean_Bader_charge_e": [2.62, 2.67, 2.67, 2.67, 2.67, 2.63]}, "r²SCAN+rVV10_interfaces": {"bottom": {"outermost_cations_to_the_electrode's_first_plane_A": 3.0, "that_plane's_buckling_A": 0.15, "outermost_non-metals'_heights_beyond_those_cations_A": {"O": [0.46, 0.77, 0.89, 1.08]}, "contacts_from_the_film_to_the_electrode": [{"pair": "O–Pt", "per_nm2": 6.6, "shortest_and_mean_A": [2.01, 2.11]}, {"pair": "Hf–Pt", "per_nm2": 13.3, "shortest_and_mean_A": [3.06, 3.45]}, {"pair": "Zr–Pt", "per_nm2": 8.8, "shortest_and_mean_A": [3.08, 3.33]}], "Bader_charge_of_the_electrode's_nearer_half_e_per_nm2": 0.29, "outermost_non-metals'_mean_Bader_charges_e": {"O": -1.21}, "search": "Of 192 structures relaxed on PET-MAD, no other was distinct and low enough to try in DFT."}, "top": {"outermost_cations_to_the_electrode's_first_plane_A": 3.39, "that_plane's_buckling_A": 0.27, "outermost_non-metals'_heights_beyond_those_cations_A": {"N": [1.67, 1.67], "O": [-0.01, 0.58, 0.92, 0.98]}, "contacts_from_the_film_to_the_electrode": [{"pair": "N–Pt", "per_nm2": 4.4, "shortest_and_mean_A": [1.99, 1.99]}, {"pair": "O–Pt", "per_nm2": 2.2, "shortest_and_mean_A": [2.38, 2.38]}, {"pair": "Hf–Pt", "per_nm2": 4.4, "shortest_and_mean_A": [3.46, 3.53]}, {"pair": "Zr–Pt", "per_nm2": 8.8, "shortest_and_mean_A": [3.53, 3.6]}], "bonds_between_non-metals": [{"pair": "N–N", "per_nm2": 2.2, "shortest_and_mean_A": [1.21, 1.21]}], "Bader_charge_of_the_electrode's_nearer_half_e_per_nm2": 0.29, "outermost_non-metals'_mean_Bader_charges_e": {"N": -0.39, "O": -1.28}, "search": "PET-MAD relaxed 192 structures, and DFT tried 4. In J/m² over the chosen one they had 0.00, 0.08, 0.19, 0.21 in r²SCAN+rVV10, roughly, and 0.00, 0.02, 0.08, 0.09 on PET-MAD."}}, "r²SCAN+rVV10_structure": {"formula": "O48Hf12Zr12N2Pt35", "cell_A": [[-3.486, 6.227, 0.0], [-7.27, 0.0, 0.0], [-3.216, 1.509, 30.727]], "only_these_atoms_are_printed": "those from 0.7 Å inside the outermost cations' planes to 3.7 Å outside", "atoms_x_y_z_A": "Pt -8.10 4.29 -3.10; Pt -10.12 6.12 -3.08; Pt -5.50 5.19 -3.02; Pt -6.04 2.54 -2.98; Pt -1.42 1.60 -2.97; Pt -4.04 0.74 -2.95; Pt -3.45 3.42 -2.94; O -8.14 4.28 -1.08; O -1.32 1.37 -0.89; O -3.57 3.92 -0.77; O -5.87 0.94 -0.46; O -5.74 5.06 -0.23; Hf -3.78 5.95 -0.17; Zr -7.61 5.98 -0.01; Zr -5.41 2.94 0.01; Hf -1.91 3.00 0.18; O -3.66 1.76 0.55; O -5.28 5.24 14.10; Hf -6.87 3.98 14.50; O -8.81 3.31 14.74; Zr -3.46 4.11 14.79; Zr -1.34 1.08 14.80; Hf -5.07 1.16 14.91; O -10.46 6.12 15.33; O -5.22 3.20 15.67; O -3.10 1.34 15.73; N -7.40 4.97 16.42; N -8.24 5.83 16.42; Pt -7.48 1.93 18.03; Pt -2.75 1.09 18.07; Pt -4.85 2.86 18.07; Pt -4.25 5.51 18.11; Pt -2.28 3.70 18.19; Pt -5.43 0.18 18.20; Pt -6.89 4.57 18.30"}}, "polarised_downwards": {"outcome": "It stays polar, with 82% of the bulk's polarisation across its middle.", "between_the_outermost_cation_planes_A": 14.73, "barriers_at_the_bottom_and_top_eV": {"HSE06's edges on r²SCAN+rVV10's line-up": {"for_electrons": [2.83, 3.26], "for_holes": [2.88, 2.45]}, "r²SCAN+rVV10": {"for_electrons": [2.41, 2.84], "for_holes": [2.14, 1.71]}, "PBEsol": {"for_electrons": [2.11, 2.51], "for_holes": [1.87, 1.47]}, "LDA": {"for_electrons": [2.06, 2.46], "for_holes": [1.87, 1.47]}, "RPBE": {"for_electrons": [2.18, 2.58], "for_holes": [1.92, 1.52]}, "TASK": {"for_electrons": [2.87, 3.37], "for_holes": [2.42, 1.91]}, "PBEsol_on_a_finer_k-mesh": {"for_electrons": [2.12, 2.53], "for_holes": [1.86, 1.46]}}, "upward_field_in_the_film_MV_per_cm": {"r²SCAN+rVV10": 2.9, "PBEsol": 2.7, "LDA": 2.7, "RPBE": 2.7, "TASK": 3.4}, "r²SCAN+rVV10_in_the_middle": {"upward_polarisation_of_its_structure_at_no_field_uC_per_cm2": -26.2, "upward_displacement_field_uC_per_cm2": -24.9, "strain_across_the_film_percent": 0.1}, "r²SCAN+rVV10_cation_planes_from_the_bottom": {"height_A": [0.0, 2.93, 5.88, 8.83, 11.79, 14.73], "cations'_offset_above_their_layer's_anions_A": [-0.2, -0.14, -0.15, -0.15, -0.14, -0.14], "that_offset_in_the_bulk_A": [-0.17, -0.17, -0.17, -0.17, -0.17, -0.17], "states_at_the_Fermi_level_per_eV_and_cation": [0.031, 0.0023, 0.00012, 4.9e-05, 0.00077, 0.012], "nearest_phase_of_each_layer": ["polar downwards, but distorted", "polar downwards", "polar downwards", "polar downwards", "polar downwards", "polar downwards"], "cations'_mean_Bader_charge_e": [2.58, 2.67, 2.67, 2.67, 2.68, 2.64]}, "r²SCAN+rVV10_interfaces": {"bottom": {"outermost_cations_to_the_electrode's_first_plane_A": 2.77, "that_plane's_buckling_A": 0.32, "outermost_non-metals'_heights_beyond_those_cations_A": {"O": [-0.24, 0.6, 0.78, 0.84]}, "contacts_from_the_film_to_the_electrode": [{"pair": "O–Pt", "per_nm2": 6.6, "shortest_and_mean_A": [2.06, 2.12]}, {"pair": "Hf–Pt", "per_nm2": 13.3, "shortest_and_mean_A": [2.85, 3.27]}, {"pair": "Zr–Pt", "per_nm2": 15.5, "shortest_and_mean_A": [2.86, 3.34]}], "Bader_charge_of_the_electrode's_nearer_half_e_per_nm2": -1.53, "outermost_non-metals'_mean_Bader_charges_e": {"O": -1.22}, "search": "PET-MAD relaxed 192 structures, and DFT tried 3. In J/m² over the chosen one they had 0.00, 0.00, 0.25 in r²SCAN+rVV10, roughly, and -0.01, 0.00, 0.18 on PET-MAD."}, "top": {"outermost_cations_to_the_electrode's_first_plane_A": 3.58, "that_plane's_buckling_A": 0.54, "outermost_non-metals'_heights_beyond_those_cations_A": {"N": [1.9, 1.91], "O": [0.25, 0.67, 1.13, 1.31]}, "contacts_from_the_film_to_the_electrode": [{"pair": "N–Pt", "per_nm2": 4.4, "shortest_and_mean_A": [1.96, 1.97]}, {"pair": "O–Pt", "per_nm2": 4.4, "shortest_and_mean_A": [2.06, 2.11]}, {"pair": "Hf–Pt", "per_nm2": 2.2, "shortest_and_mean_A": [3.61, 3.61]}], "bonds_between_non-metals": [{"pair": "N–N", "per_nm2": 2.2, "shortest_and_mean_A": [1.2, 1.2]}], "Bader_charge_of_the_electrode's_nearer_half_e_per_nm2": 1.62, "outermost_non-metals'_mean_Bader_charges_e": {"N": -0.33, "O": -1.22}, "search": "PET-MAD relaxed 192 structures, and DFT tried 4. In J/m² over the chosen one they had 0.00, 0.00, 0.07, 0.14 in r²SCAN+rVV10, roughly, and 0.00, 0.00, 0.01, 0.03 on PET-MAD."}}, "r²SCAN+rVV10_structure": {"formula": "O48Hf12Zr12N2Pt35", "cell_A": [[-3.486, 6.227, 0.0], [-7.27, 0.0, 0.0], [0.273, 2.344, 30.599]], "only_these_atoms_are_printed": "those from 0.7 Å inside the outermost cations' planes to 3.7 Å outside", "atoms_x_y_z_A": "Pt -5.46 3.04 -2.88; Pt -6.05 0.39 -2.84; Pt -7.54 4.85 -2.83; Pt -8.13 2.16 -2.82; Pt -2.87 3.95 -2.73; Pt -4.88 5.77 -2.70; Pt -3.45 1.30 -2.56; O -5.69 2.88 -0.84; O -7.78 4.62 -0.78; O -4.23 6.14 -0.60; Zr -9.68 4.99 -0.07; Hf -5.86 4.89 -0.04; Zr -7.51 1.99 -0.03; Hf -4.01 2.00 0.14; O -2.11 2.75 0.24; O -5.72 0.78 0.56; O -7.36 4.27 14.14; Zr -5.57 3.04 14.63; Hf -1.78 3.00 14.68; Zr -3.36 0.04 14.70; Hf -7.14 0.03 14.92; O -5.17 0.96 14.92; O -5.00 5.08 14.99; O -7.37 2.01 15.41; O -9.65 4.64 15.86; O -2.82 1.68 16.04; N -6.21 3.99 16.64; N -6.97 4.92 16.65; Pt -2.72 4.47 17.99; Pt -3.26 1.82 18.04; Pt -5.95 0.92 18.34; Pt -5.32 3.60 18.36"}}, "notes_on_the_results": {"doubts": ["With the film polarised upwards, the bottom electrode's planes 1 and 2, counted from the film, slid over the next by up to 0.7 Å, out of its crystal's stacking.", "With the film polarised upwards, the top electrode's planes 1 and 2, counted from the film, slid over the next by up to 0.7 Å, out of its crystal's stacking.", "With the film polarised downwards, the top electrode's plane 1, counted from the film, slid over the next by 0.3 Å, out of its crystal's stacking.", "In the capacitor that it's compared with, the bottom electrode's planes 1 and 2, counted from the film, slid over the next by up to 0.7 Å, out of its crystal's stacking.", "In the capacitor that it's compared with, the top electrode's planes 1 and 2, counted from the film, slid over the next by up to 0.7 Å, out of its crystal's stacking."]}, "run_times": ["r²SCAN+rVV10 relaxation of the film's bulk crystal in VASP (12 atoms): 830 s on 32 vCPUs (AMD EPYC).", "r²SCAN+rVV10, PBEsol, LDA, RPBE, TASK band edges of the film's bulk crystal in VASP (12 atoms): 117 s on 32 vCPUs (AMD EPYC).", "HSE06 band edges of the film's bulk crystal in VASP (12 atoms): 3,415 s on 32 vCPUs (AMD EPYC).", "r²SCAN+rVV10 Berry phases and PBEsol optical permittivity of the film's bulk crystal in VASP (12 atoms): 938 s on 32 vCPUs (AMD EPYC).", "r²SCAN+rVV10 relaxation of an electrode's bulk crystal in VASP (4 atoms): 309 s on 16 vCPUs (AMD EPYC).", "r²SCAN+rVV10 relaxation and single points of a molecule in VASP (2 atoms): 178 s on 16 vCPUs (AMD EPYC).", "search for an interface's structure with the learned potential PET-MAD, 4 runs (71 to 73 atoms): 346 to 572 s each on 32 vCPUs (AMD EPYC, Intel Xeon).", "first relaxation of a capacitor with the learned potential PET-MAD, 14 runs (83 to 109 atoms): 13 to 23 s each on 8 vCPUs (AMD EPYC, Intel Xeon).", "r²SCAN+rVV10 relaxation of a capacitor in VASP, with steps from PET-MAD, 16 runs (83 to 109 atoms): 1,013 to 4,377 s each on 32 vCPUs (AMD EPYC, Intel Xeon).", "r²SCAN+rVV10 single point of a capacitor in VASP, with Bader charges by critic2, 3 runs (107 to 109 atoms): 837 to 948 s each on 32 vCPUs (AMD EPYC).", "PBEsol, LDA, RPBE single points of a capacitor in VASP, 3 runs (107 to 109 atoms): 1,052 to 1,374 s each on 32 vCPUs (AMD EPYC, Intel Xeon).", "PBEsol single point of a capacitor in VASP, 3 runs (107 to 109 atoms): 781 to 1,241 s each on 32 vCPUs (AMD EPYC, Intel Xeon).", "r²SCAN+rVV10 single point of a capacitor with spin in VASP, 3 runs (107 to 109 atoms): 2,291 to 3,020 s each on 32 vCPUs (AMD EPYC, Intel Xeon).", "TASK single point of a capacitor in VASP, 3 runs (107 to 109 atoms): 788 to 1,136 s each on 32 vCPUs (AMD EPYC).", "r²SCAN+rVV10 band edges and Berry phase of a crystal that repeats the film's middle in VASP, 3 runs (12 atoms): 76 to 103 s each on 32 vCPUs (AMD EPYC, Intel Xeon)."]}